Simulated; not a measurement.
{"formula": "Y2C2Te", "space_group": "C2/c", "property": "orbital make-up of the electronic states", "method": {"name": "r²SCAN, with Löwdin's projections of the states", "program": "our DFT code", "known_error": "In our tests on 61 crystals, our DFT code and VASP agreed within 0.05 eV on a centre and 1 point on a share nine times in ten, but another choice of orbitals often changes a share by 10 to 60% of itself, and typically moves a centre by 0.1 eV, or by 0.3 for an early metal's d and 0.7 for a metal's p."}, "notes": ["Our DFT code projects the states on free atoms' orbitals, made orthogonal by Löwdin's method, and our own script averages over energy, so counts and shares are approximate.", "A shell's centre is the mean energy of the middle 80% of its filled states, over all its element's atoms, and its marks are the means around their 10% and 90% points. Its count includes its share of the bonds, so a formally empty shell has one too.", "Energies are from the Fermi level, and states are counted down to −17 eV. A shell may have gaps between its marks, so its centre is a mean and needn't be a level. Weight in a distant band can pull a mark far out, and the centre too.", "Densities of states are of both spins, and are converged to about 5%, except beside narrow peaks and in dips. Those at the Fermi level are averaged over about 0.1 eV, so beside a steep edge they take in its tail.", "The rest of the states lies in shells that aren't named, such as most elements' outer s, or in no orbital, as between the atoms. Most metals' empty p shells aren't projected on, so their neighbours' counts and shares take in part of that weight.", "The d shell of Y is wide enough to take in part of the neighbours' states, so its weight in the filled states and at the Fermi level can be too high.", "These states are calculated without spin–orbit coupling, which would split Te 5p."], "structure": {"cell": {"a": 14.152, "b": 4.143, "c": 7.04, "beta": 101.73}, "sites": [["Y", "8f", 0.1528, 0.1825, 0.1396], ["C", "8f", 0.2302, 0.3732, 0.5363], ["Te", "4e", 0, 0.7086, 0.25]], "relaxed_in": "r²SCAN", "starting_structure": "a calculated one from the Alexandria database"}, "values": {"filled_shells": {"Y 4d": {"electrons_per_atom": 1.9, "centre_eV": -3.59, "lower_mark_eV": -9.7, "upper_mark_eV": -0.6}, "C 2p": {"electrons_per_atom": 3.1, "centre_eV": -5.05, "lower_mark_eV": -10.0, "upper_mark_eV": -2.1}, "Te 5s": {"electrons_per_atom": 1.7, "centre_eV": -11.71, "lower_mark_eV": -12.1, "upper_mark_eV": -10.8}, "Te 5p": {"electrons_per_atom": 4.6, "centre_eV": -3.23, "lower_mark_eV": -4.7, "upper_mark_eV": -1.8}}, "states_at_the_fermi_level_per_eV_per_atom": 0.2, "mean_states_per_eV_per_atom_in_ranges_from_the_fermi_level": {"−1.5 to 0 eV": 0.26, "−0.3 to 0 eV": 0.14, "0 to 0.3 eV": 0.35, "0 to 1.5 eV": 0.28}, "shares_at_the_fermi_level_percent": {"Y 4d": 53, "C 2p": 34, "Te 5p": 8, "the rest": 4}, "states_at_the_fermi_level_per_eV_per_atom_of_its_element": {"Y 4d": 0.27, "C 2p": 0.17, "Te 5s": 0.004, "Te 5p": 0.076}}, "ground_state": {"method": "r²SCAN", "program": "our DFT code", "energy_above_hull_meV_per_atom": 29, "magnetic_order": "none"}, "notes_on_the_results": {"notes": ["Within 1.5 eV of the Fermi level the density of states, per eV and atom and averaged over about 0.1 eV, is highest (0.46) at −0.60 eV. It stays above half of that from −1.08 to −0.38 eV. Within 1.5 eV of the Fermi level it is lowest (0.13) at −0.20 eV.", "The remaining notes are on the crystal's structure and ground state.", "The crystal lies 29 meV per atom above another structure of this formula, one from our own calculations in space group Cmcm."]}, "run_times": {"this_property": ["Our DFT code, r²SCAN single point with density of states (10 atoms, 405 k-points, 2,890-point k-mesh for the density of states): 51 s on 16 vCPUs (AMD EPYC)."]}}